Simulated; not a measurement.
{"formula": "C6H16Br6N4O4Re", "space_group": "P-1", "property": "orbital make-up of the electronic states", "method": {"name": "r²SCAN+rVV10, with Löwdin's projections of the states", "program": "our DFT code", "known_error": "In our tests on 61 crystals, our DFT code and VASP agreed within 0.05 eV on a centre and 1 point on a share nine times in ten, but another choice of orbitals often changes a share by 10 to 60% of itself, and typically moves a centre by 0.1 eV, or by 0.3 for an early metal's d and 0.7 for a metal's p."}, "notes": ["Our DFT code projects the states on free atoms' orbitals, made orthogonal by Löwdin's method, and our own script averages over energy, so counts and shares are approximate.", "A shell's centre is the mean energy of the middle 80% of its filled states, over all its element's atoms, and its marks are the means around their 10% and 90% points. Its count includes its share of the bonds, so a formally empty shell has one too.", "Energies are from the valence-band top, and states are counted down to −12 eV. A shell may have gaps between its marks, so its centre is a mean and needn't be a level. Weight in a distant band can pull a mark far out, and the centre too.", "The shares of the highest filled and the lowest empty state are means over any states that are degenerate with them. Those within 0.3 eV can differ, since a flatter band nearby can outweigh that state.", "The rest of the states lies in shells that aren't named, such as most elements' outer s, or in no orbital, as between the atoms. Most metals' empty p shells aren't projected on, so their neighbours' counts and shares take in part of that weight.", "These states are calculated without spin–orbit coupling, which would split Br 4p and Re 5d.", "The remaining notes are on the crystal's structure and ground state.", "Without a U, the gap in r²SCAN+rVV10 of a compound with moments on an open d shell can be several times too narrow.", "With spin–orbit coupling a gap in r²SCAN+rVV10 is usually too narrow, so it needn't be nearer the real one than the gap without.", "The magnetic orders were compared without spin–orbit coupling, which is strong on Re, and can change which is lowest.", "r²SCAN+rVV10 can choose the wrong magnetic order, or give one to a crystal that really has none."], "caution": "Some of these results are doubtful; see the notes after them.", "structure": {"cell": {"a": 8.505, "b": 8.329, "c": 7.917, "alpha": 112.53, "beta": 110.8, "gamma": 95.59}, "sites": [["N", "2i", 0.3317, 0.6057, 0.559], ["N", "2i", 0.4654, 0.6654, 0.395], ["H", "2i", 0.1683, 0.5774, 0.8716], ["H", "2i", 0.1685, 0.7851, 0.5484], ["H", "2i", 0.2757, 0.4309, 0.8528], ["H", "2i", 0.3466, 0.1666, 0.8565], ["H", "2i", 0.2959, 0.5591, 0.6481], ["H", "2i", 0.3397, 0.8603, 0.3347], ["H", "2i", 0.522, 0.3162, 0.9662], ["H", "2i", 0.4508, 0.324, 0.6693], ["Re", "1a", 0, 0, 0], ["C", "2i", 0.2677, 0.7327, 0.5077], ["C", "2i", 0.3519, 0.7702, 0.4037], ["C", "2i", 0.4524, 0.5645, 0.4896], ["O", "2i", 0.2665, 0.5442, 0.844], ["O", "2i", 0.4043, 0.2723, 0.8553], ["Br", "2i", 0.0962, 0.1169, 0.3749], ["Br", "2i", 0.059, 0.3181, 0.0416], ["Br", "2i", 0.3096, 0.0012, 0.0488]], "relaxed_in": "r²SCAN+rVV10", "starting_structure": "a measured one from the Crystallography Open Database"}, "values": {"filled_shells": {"N 2p": {"electrons_per_atom": 3.1, "centre_eV": -6.64, "lower_mark_eV": -10.4, "upper_mark_eV": -3.4}, "H 1s": {"electrons_per_atom": 0.4, "centre_eV": -7.83, "lower_mark_eV": -10.0, "upper_mark_eV": -5.7}, "Re 5d": {"electrons_per_atom": 5.1, "centre_eV": -2.69, "lower_mark_eV": -4.0, "upper_mark_eV": -0.1}, "C 2p": {"electrons_per_atom": 2.4, "centre_eV": -6.02, "lower_mark_eV": -10.2, "upper_mark_eV": -1.6}, "O 2p": {"electrons_per_atom": 5.0, "centre_eV": -5.18, "lower_mark_eV": -8.9, "upper_mark_eV": -2.8}, "Br 4p": {"electrons_per_atom": 5.4, "centre_eV": -2.06, "lower_mark_eV": -4.0, "upper_mark_eV": -0.8}}, "shares_within_0.3_eV_of_the_valence_band_top_percent": {"Re 5d": 51, "Br 4p": 46, "H 1s": 1, "C 2p": 1, "O 2p": 1, "the rest": 1}, "shares_within_0.3_eV_of_the_conduction_band_bottom_percent": {"Re 5d": 76, "Br 4p": 19, "H 1s": 1, "C 2p": 1, "N 2p": 1, "the rest": 3}, "shares_of_the_highest_filled_state_percent": {"Br 4p": 49, "Re 5d": 48, "C 2p": 2, "the rest": 1}, "shares_of_the_lowest_empty_state_percent": {"Re 5d": 76, "Br 4p": 15, "H 1s": 3, "O 2p": 1, "the rest": 4}, "other_spins_edge_below_the_valence_band_top_eV": 0.59, "other_spins_edge_above_the_conduction_band_bottom_eV": 0.47, "top_and_bottom_have_opposite_spins": true}, "ground_state": {"method": "r²SCAN+rVV10", "program": "our DFT code", "energy_above_hull_meV_per_atom": 142, "magnetic_order": "ferromagnetic", "kind_of_order_is_decided_in_this_method": false}, "notes_on_the_results": {"notes": ["What a shell has below the lowest energy that is counted, as in the 2s bands of N, O and F, is left out, so its count can be short. That limit may run through a band here, so the marks and centres of N 2p and C 2p may depend on it.", "The remaining notes are on the crystal's structure and ground state.", "The magnetic order is undecided, since the lowest states are too close to rank with confidence. The spins lie 7.9 Å or more apart and hardly couple, so they would be paramagnetic at all but the lowest temperatures.", "The gap depends on the order: in r²SCAN+rVV10 and on the same k-points, another state, with opposed spins and no net moment, has a gap that is 0.11 eV wider."]}, "run_times": {"this_property": ["Our DFT code, r²SCAN+rVV10 single point with density of states (37 atoms, 4×4×4 k-mesh, 576-point k-mesh for the density of states, spin-polarised): 3.4 min on 16 vCPUs (AMD EPYC)."]}}